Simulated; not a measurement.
{"formula": "C8H12Br2O4", "space_group": "P2_1/c", "property": "point defect", "of": {"defect": "C vacancy", "site": ["C", "4e", 0.2939, 0.1398, 0.0171]}, "method": {"name": "r²SCAN+rVV10 supercell at one k-point, searched from several starting structures in PBEsol, corrected for its size, and set against HSE06's band edges", "program": "VASP 6.6.1, with our DFT code for the band edges and the permittivity, and pydefect 0.10.1 for the correction"}, "notes": ["Charges from +2 to −2 were calculated, in a supercell of 104 atoms whose images lie 8.7 Å apart. There, at one mean-value k-point, away from Γ, VASP relaxed 17 defect structures with PBEsol, and then, with r²SCAN+rVV10, the best at each charge that the defect held. A relaxation stops, often at its first step in the second functional, once it is predicted to gain under 4 meV more in the first or 8 meV in the second, and that gain is counted. One that runs out of steps may have up to 50 meV left. The size correction (after Kumagai and Oba) uses a static permittivity of 2.8 to 3.4 by axis. Of three sites it is on the one that is lowest at a charge of 0, by 0.00 and 2.33 eV in PBEsol. Its other charges were started only there, and on another site its levels may differ. Of the four sites that C has, only three were calculated.", "Only the nearest neighbours are listed, so longer bonds may be left out.", "The remaining notes are on the crystal's structure and ground state.", "In a crystal of molecules, the gap in r²SCAN+rVV10 was typically 35 to 45% narrower than by G₀W₀ in our tests."], "caution": "Some of these results are doubtful; see the notes after them.", "structure": {"cell": {"a": 4.365, "b": 11.834, "c": 10.459, "beta": 90.84}, "sites": [["C", "4e", 0.0575, 0.0017, 0.3161], ["C", "4e", 0.0706, 0.0411, 0.4532], ["C", "4e", 0.2302, 0.0796, 0.2286], ["C", "4e", 0.2939, 0.1398, 0.0171], ["H", "4e", 0.0561, 0.6211, 0.0456], ["H", "4e", 0.1754, 0.0119, 0.7186], ["H", "4e", 0.1817, 0.124, 0.9256], ["H", "4e", 0.3072, 0.0609, 0.4805], ["H", "4e", 0.2836, 0.2291, 0.0417], ["H", "4e", 0.5322, 0.1122, 0.0167], ["O", "4e", 0.1243, 0.0745, 0.1089], ["O", "4e", 0.4451, 0.1373, 0.2637], ["Br", "4e", 0.2585, 0.6476, 0.7928]], "relaxed_in": "r²SCAN+rVV10", "starting_structure": "a measured one from the Crystallography Open Database"}, "values": {"stable_charges": null, "transition_levels": null, "formation_energy_with_fermi_level_at_valence_band_top_eV": null, "formation_energy_with_fermi_level_in_mid_gap_eV": null}, "ground_state": {"method": "r²SCAN+rVV10", "program": "our DFT code", "energy_above_hull_meV_per_atom": 206, "magnetic_order": "none"}, "notes_on_the_results": {"notes": ["The band edges are HSE06's, by our DFT code, 5.7 eV apart. Aligned by the mean electrostatic potential, HSE06's valence-band top lies 0.69 eV below r²SCAN+rVV10's, and its conduction-band bottom 0.52 eV above r²SCAN+rVV10's, whose gap is 4.48 eV with the supercell's settings. Unless it is said below, a deep level stays put while those edges move, so its depth changes by that edge's shift.", "The defect's levels aren't settled, since at a charge of +2 a run didn't finish or didn't settle, and at a charge of −2 the whole cell rearranged.", "The study goes on without counting those runs of the defect, so none of the numbers below is settled. That leaves no calculated state at a charge of +2, though one there may be stable. It may lie far lower, so any formation energy below may be far too high, and any charge beyond those that were calculated is a guess. The perfect crystal itself may gain by the distortion that one of the defect's states sets off. As the Fermi level rises through the gap, the defect's charge goes from 0 to −1. (0/−1) lies 4.74 eV above the valence-band top and 0.95 eV below the conduction-band bottom.", "At a charge of 0, one H atom nearby moves 1.6 Å, into the empty site, and then has 1 H at 0.75 Å, while 2 other H atoms move 1.3 Å, and 4 atoms have between them formed 1 H–H bond of 0.75 Å and 1 H–O bond of 0.98 Å. At a charge of −1, with one unpaired electron and 71% of the atoms' spin on one C and one Br, one H atom nearby moves 1.8 Å, into the empty site, and then has 1 H at 0.75 Å, while 2 other H atoms move 1.2 to 1.3 Å, and 4 atoms have between them formed 1 H–H bond of 0.75 Å and 1 H–O bond of 0.97 Å.", "Formation energy, not settled: 0.23 eV with the Fermi level in mid-gap (0.23 eV at the valence-band top and −0.72 eV at the conduction-band bottom), with a chemical potential, counted from the element at 0 K, of 0.00 eV for C, in equilibrium with elemental C, solid (H₃O)Br from the Materials Project and solid (H₃O)Br·2H₂O from the Materials Project. By these energies the crystal can't form from Br₂, H₂ and O₂ at 1000 K and 1 bar (−1.08 eV for Br, −0.71 eV for H and −1.10 eV for O), so, of the growths that its competing phases allow, the one that needs the least of those gases is taken, whether or not it is the best. Where the energy is below zero, the defect would form until it had moved the Fermi level. These energies put the crystal 206 meV per atom above its competing phases of other formulas, so it is taken as level with them, which narrows the chemical potentials' range or fixes them.", "At a charge of −1 the defect can capture a hole from the valence-band top, which frees 4.74 eV. Its luminescence isn't settled, since its levels aren't, so these numbers are only for information. The atoms then move, by 6.0 amu^½ Å in mass-weighted distance, and give 1.75 eV to phonons, so the emission peaks at 2.98 eV. Of that relaxation, 0.09 eV is the correction for the cell's size, mostly for the ions' polarisation beyond it. The motion and its forces are only those within the cell. By the forces that set off that motion, the phonons' mean energy is 52 meV, and so the Huang–Rhys factor is 34. That makes the band 0.71 eV wide at half its height in the cold, and 0.81 eV at 300 K. The two states' parabolas cross 1.3 eV up, which is the classical barrier to capture without light. Any error in HSE06's gap passes into these energies.", "At a charge of +2 and −2 at least one starting structure didn't settle, or rearranged the whole cell, and is left out.", "These further numbers aren't settled. Another state at a charge of −2 isn't counted, since the whole cell rearranged. If it is counted, then by r²SCAN+rVV10's own states, at 0, −1 and −2, (0/−2) lies 0.98 eV below the conduction-band bottom.", "The remaining notes are on the crystal's structure and ground state.", "Its volume ends 7% smaller than in the measured structure from which it began. The calculation leaves out thermal and zero-point expansion."], "on_the_method": {"known_error": "This sort of defect wasn't checked systematically, but donors' levels deeper than 0.1 eV were 0.4 eV from measured ones on average, and anion vacancies' 0.6 eV; formation energies were 0.5 eV off for Schottky and Frenkel pairs, nearly all in halides, and a like calculation of neutral oxygen vacancies was 0.8 eV off."}}, "run_times": {"this_property": ["Our DFT code, r²SCAN single point, 2 runs (52 atoms): 7 s (20 k-points) and 10 s (84 k-points) on 16 vCPUs (AMD EPYC).", "Our DFT code, r²SCAN single point with band energies, 4 runs (52 atoms): from 6 s (20 k-points, bands at 10 k-points) to 22 s (20 k-points, bands at 58 k-points) on 16 vCPUs (AMD EPYC), summing to 52 s.", "Our DFT code, HSE06 single point with band energies (52 atoms, 12 k-points, bands at 2 k-points): 2.1 min on 16 vCPUs (AMD EPYC).", "Our DFT code, r²SCAN DFPT Γ-point phonons, permittivity and Born charges with their ground state (52 atoms, 20 k-points): 21 min on 16 vCPUs (Intel Xeon).", "pydefect, finite-size charge corrections, 18 runs: 2 to 4 s each on 4 vCPUs, summing to 44 s.", "Its runs, timed or not, include those on the perfect crystal, and any on an element, but not those behind its hull of competing phases."]}}